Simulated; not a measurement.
{"formula": "Lu", "space_group": "P6_3/mmc", "property": "relaxed structure and ground state", "method": {"name": "r²SCANh", "program": "dft", "in_general": "The crystal is relaxed with density functional theory in a plane-wave PAW code, using r²SCANh, a hybrid of r²SCAN with a tenth of exact exchange, with spin. DFT starts from a learned potential's guess (PET-MAD or PET-OMat) where that lies near the starting structure, and from the starting structure too where the guess goes far. A few collinear magnetic orders are tried wherever a moment survives, and the relaxation keeps the starting symmetry unless such an order lowers it. All this is at 0 K, for perfectly ordered crystals, without zero-point energy, spin–orbit coupling, a Hubbard U or long-range dispersion forces. Here r²SCAN relaxes each crystal first and searches its magnetic orders. r²SCANh then relaxes it again on a coarser k-mesh, and its energy is corrected to the usual mesh by the change that r²SCAN shows between the two. That leaves an error of about 2 meV per atom in an insulator, and up to 20 in a metal. Where both functionals give a crystal no moments and a gap of over 0.15 eV, and r²SCAN shows that the coarser mesh displaces its structure, that is corrected in the same way.", "caveats": ["In a magnetic alloy or element, r²SCANh has several states of the d orbitals, and one of lower symmetry may lie below this one. In our tests in HSE06 one did in four of eight such metals, by 0.04 to 0.21 eV per atom. Opposed spins can themselves lower the symmetry and reach such a state, so the difference between the two orders may be off by as much."]}, "notes": ["In a magnetic alloy or element, r²SCANh has several states of the d orbitals, and one of lower symmetry may lie below this one. In our tests in HSE06 one did in four of eight such metals, by 0.04 to 0.21 eV per atom. Opposed spins can themselves lower the symmetry and reach such a state, so the difference between the two orders may be off by as much.", "r²SCANh began from r²SCAN's result, and ran on a coarser k-mesh. Its energy is corrected to the usual mesh by the change that r²SCAN shows between the two, which in a metal leaves it uncertain by 5 to 20 meV per atom."], "structure": {"cell": {"a": 3.494, "c": 5.633}, "sites": [["Lu", "2c", "1/3", "2/3", 0.25]], "relaxed_in": "r²SCANh", "starting_structure": "a measured one from the Crystallography Open Database", "before_relaxation": {"space_group": "P6_3/mmc", "cell": {"a": 3.51, "c": 5.567}, "sites": [["Lu", "2c", "1/3", "2/3", 0.25]]}}, "values": {"volume_Å3_per_atom": 29.78, "density_g_per_cm3": 9.76, "formation_energy_eV_per_atom": 0.001, "band_gap_eV": 0.0, "magnetic_order": "ferromagnetic", "net_spin_moment_μB_per_formula_unit": 0.66, "largest_atomic_spin_moment_μB": 0.37}, "measured": ["Measured at an unlisted temperature: a = 3.510 Å and c = 5.567 Å (Harris and Raynor, Journal of the Less-Common Metals 17, 336, 1969; COD 1538083). The relaxed volume is 0.3% larger."], "notes_on_the_results": {"notes": ["Relaxed Lu: space group P6_3/mmc, 2 atoms in the primitive cell, 29.78 Å³ per atom, 9.76 g/cm³", "Neighbours: Lu has 12 Lu (6 at 3.46 and 6 at 3.49 Å) [anticuboctahedron].", "Formation energy: 0.001 eV per atom, from hcp Lu (space group P6_3/mmc, ferromagnetic in the lowest state that our search found in r²SCANh, unlike the real metal).", "Magnetism: ferromagnetic, with a net moment of 0.66 μB per formula unit (μ₀M = 0.258 T). The moments within atomic spheres, whose radii are about 0.4 of each atom's shortest bond and so grow with it, are Lu 0.37 μB. r²SCAN searched the magnetic orders from eight collinear starts, and its best with opposed spins was then relaxed in r²SCANh too. In r²SCANh that lies 17.3 meV per Lu above parallel spins, give or take 20 on these k-meshes, which is too little to rank them. In r²SCAN itself, the best order with opposed spins lies 11.7 meV per Lu above parallel spins.", "r²SCAN had relaxed the crystal to 29.29 Å³ per atom.", "Band gap (r²SCANh): none, so it is a metal."]}, "run_times": {"this_calculation": ["r²SCAN single point, 11 runs: from 5 s (2 atoms, 196 k-points, spin-polarised) to 5.0 min (4 atoms, 576 k-points, spin-polarised, light settings) on 4 vCPUs, summing to 16 min.", "r²SCAN single point, 2 runs (spin-polarised): 31 s (4 atoms, 2,166 k-points) and 34 s (8 atoms, 288 k-points, light settings) on 16 vCPUs (AMD EPYC).", "r²SCAN relaxation (2 atoms, 2,025 k-points, spin-polarised, 4 steps): 51 s on 4 vCPUs (AMD EPYC).", "r²SCAN relaxation, 4 runs (spin-polarised): from 18 s (4 atoms, 484 k-points, 4 steps) to 2.2 min (4 atoms, 2,166 k-points, 5 steps) on 16 vCPUs (AMD EPYC), summing to 4.1 min.", "r²SCANh single point, 2 runs (spin-polarised): 2.6 min (2 atoms, 968 k-points) and 4.1 min (4 atoms, 484 k-points) on 16 vCPUs (Intel Xeon).", "r²SCANh relaxation, 2 runs (spin-polarised, 4 steps): 6.0 min (2 atoms, 968 k-points) and 7.4 min (4 atoms, 484 k-points) on 16 vCPUs.", "Together these used 7.9 vCPU-hours."]}}